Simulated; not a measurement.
{"formula": "Co3NiP2", "space_group": "Pmc2_1", "property": "altermagnetism and spin splitting", "method": {"name": "r²SCAN", "program": "dft", "known_error": "Its classing of a given order agreed with a second analysis for all 137 antiferromagnets in our tests, so it is as sure as the calculated order and structure."}, "notes": ["The remaining notes are on the crystal's structure and ground state.", "r²SCAN puts the magnetic metals Cr, Fe and Co too low in energy beside many of their compounds, so one that has been made can seem unstable, most of all where that element is among its competing phases.", "r²SCAN can give a metal moments that are too large, or that the real one lacks, and can choose the wrong order."], "structure": {"cell": {"a": 3.436, "b": 6.49, "c": 5.7}, "sites": [["Co", "2a", 0, 0.085, 0], ["Co", "2a", 0, 0.3177, 0.3918], ["Co", "2b", 0.5, 0.1841, 0.6769], ["Ni", "2b", 0.5, 0.4084, 0.0659], ["P", "2a", 0, 0.3729, 0.7743], ["P", "2b", 0.5, 0.1258, 0.2971]], "relaxed_in": "r²SCAN", "starting_structure": "a guess, made by putting other elements into another crystal's structure, and relaxing or resizing it with learned potentials"}, "values": {"is_altermagnet": false, "largest_spin_moment_within_a_sphere_μB": 1.24, "best_other_order_less_best_altermagnet_meV_per_magnetic_atom": -32}, "ground_state": {"method": "r²SCAN", "program": "dft", "energy_above_hull_meV_per_atom": 34, "magnetic_order": "antiferromagnetic"}, "notes_on_the_results": {"notes": ["In the calculated order, spins are parallel out to 3.06 Å, and opposed in all of the Co1–Co1 pairs at 3.44 Å and in all at 4.60 Å. An element's sites are numbered as they come in the structure. The real crystal's pattern can be another.", "It isn't an altermagnet, since a translation takes one spin's atoms to the other's, which makes the two spins' bands the same at every k-point. Of the orders that were searched, the best altermagnet lies 32 meV per magnetic atom higher. That compares the best order of each sort on the structure and k-points of the search's rougher runs, and so leaves out what each gains by relaxing."]}}